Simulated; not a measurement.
{"defect": "O in place of As", "place": "4.4 Å into the In₀.₅Ga₀.₅As from interface 1, the upper As-terminated (001) face of In₀.₅Ga₀.₅As under Al₂O₃", "stack": "Al₂O₃ on As-terminated In₀.₅Ga₀.₅As(001)", "series": ["O on the As site of In₀.₅Ga₀.₅As in a stack of Al₂O₃ on As-terminated In₀.₅Ga₀.₅As(001), by its depth at interface 1, the upper As-terminated (001) face of In₀.₅Ga₀.₅As under Al₂O₃"], "model": "The clean cell has 247 atoms and is 11.8 × 11.7 Å in the plane. It repeats 20 Å of In₀.₅Ga₀.₅As and 12 Å of amorphous Al₂O₃, with no vacuum. The cell is a periodic stack of 20 Å of In₀.₅Ga₀.₅As(001), at its own r²SCAN lattice in the plane, and 12 Å of amorphous Al₂O₃, of about 3.2 g/cm³. The alloy is ordered, with In and Ga in alternate planes that are normal to the interface. The channel's two faces have 13 As–Al and 4 As–H bonds, and 4 As–As between their own atoms. The film has just enough oxygen to close every shell. The learned potentials NEP89 and PET-MAD melted the film and cooled it over about 110 ps, with restraints that kept the faces' chosen bonds, the layers and a small dipole, and kept it from crystallising. It was chosen from several such quenches for a clean gap and a weak field in the channel, in r²SCAN. r²SCAN made and undid 12 defects in it, to let it settle, and relaxed its atoms and its period. A real interface has many local structures, and this is only one model. Its faces' As was allowed to bond to the film's metal but not to O, which sets a large dipole. Seven As atoms there are threefold. In HSE06 the film's bands, and probably its defects' levels with them, lie 1.7 eV lower against the channel than on a cation-terminated (001) face, and the barrier for electrons is 1.1 eV in place of 2.8. Measured barriers are nearer the latter.", "method": "Plane-wave PAW DFT in our DFT code, with waves that fade out about a cutoff of 510 eV and end at 561, the one k-point (¼, ¼, ¼) and 0.01 eV of Gaussian smearing. The meta-GGA r²SCAN and the screened hybrid HSE06 each relaxed all the atoms, at a fixed lattice. The learned potential PET-MAD, which knows no charge, relaxed 42 starts near this site and proposed 18 forms. Rough neutral single points, and then the relaxed states' orbitals, suggested which charges could be stable with the Fermi level between about -0.2 and 1.2 eV on HSE06's scale below. No charge past ±4 was tried, nor past ±2 in a cell that differs from the clean one only by an O atom or an added H. r²SCAN relaxed the likeliest forms, and some that were built by rule, with the charge +1, 0 or −1. In each charge that it held, it also relaxed any new form among the lowest two that another learned potential found from those forms and 32 or more distortions. That search had two rounds, whose starts and forms are counted together, repeats included. The second had more and other distortions, and handed up to twice as many forms to r²SCAN. HSE06 relaxed the lowest of them and further starts, with the charge +1, 0 or −1. Each charge's lowest state was then solved again, in every functional, with a free spin and a search for lower electronic states. A charge counts only if it stays at the defect. Its periodic images are removed by this study's own solution of Komsa and Pasquarello's model, with a Gaussian charge and a fitted dipole between layers of calculated permittivity, lined up at the far atoms. As a check, HSE06 relaxed each state again in a cell of twice the area, without that search. A layer's band edges are calculated apart, in the same functional on a k-mesh, and lined up by the potential at its inner atoms. They are the bulk material's, and lack a thin layer's confinement, though a monolayer's are those of the lone sheet. A crystal's have r²SCAN's shift from spin–orbit coupling, which nothing else has, and a glass's lie in the tails of its bands. No energy has vibrations or temperature.", "known_errors": "Against 10 measured levels of dangling bonds at Si and SiC under SiO₂, HSE06 was 0.58 eV off on average (28% of the gap). That failed our check, as it did no better between like cases than predicting no change. On Si its +1/0 levels were on average 0.31 eV too low (28%), and its 0/−1 levels 0.13 eV too high (12%). On SiC those of a C adatom over a second-layer C, which may not be the measured centre, were 2.01 eV too high (62%). Against 46 measured levels of main-group defects in bulk crystals, placed in the middle of such stacks' channels, HSE06 gave a value for 43, and was 0.13 eV off on average (7% of the gap). That missed our marks, but beat predicting no change between like cases. Against 24 measured levels of transition metals placed likewise, HSE06 was 0.18 eV off on average (13% of the gap). That passed our check. Against 9 measured levels in insulators, which are less surely assigned, HSE06 gave a value for 7, and was 0.54 eV off on average (8% of the insulator's calculated gap), mostly too low. That missed our marks, but beat predicting no change between like cases. Against 36 measured valence offsets at insulators, HSE06 was 0.73 eV off on average (36% of their size), mostly too low. That missed our marks, but beat predicting no change between like cases. HSE06's isotropic hyperfine couplings were a median of 22% from 9 measured ones. That missed our marks, but beat predicting no change between like cases. This stack's HSE06 barrier for holes from In₀.₅Ga₀.₅As into amorphous Al₂O₃, as a mean over its interfaces, is 1.17 eV (44%) over one laboratory's measurement. This stack's HSE06 barrier for electrons from the valence edge of In₀.₅Ga₀.₅As into amorphous Al₂O₃, as a mean over its interfaces, is 1.76 eV (52%) under the median of 2 laboratories' measurements. A 4×4 k-mesh moved r²SCAN's formation energies of seven defects by up to 0.03 eV (about 1%) in a stack on Si that is 12 Å wide, and a Si vacancy's by 0.18 eV (about 5%) in one of 11 Å. The search for forms had one round unless the method says two, and it can miss a lower one, above all in a glass. After one round, a harder search put some charge over 0.1 eV lower in r²SCAN in 18 of 70 random defects, by 0.55 eV on average (19% of those formation energies) and up to 1.3. After two, a third round did so in 8 of 50 others, by 0.47 eV on average (23% of those formation energies) and up to 1.0. A state with fewer than two unpaired electrons had our DFT code's light search for lower electronic states, and its standard one lowered none of 180 such states. In 139 defects, VASP's r²SCAN levels on the same structures differed by 0.02 eV on average (0.8% of the first layer's HSE06 gap).", "notes": ["In HSE06 these atoms have left their sites in the clean stack, by up to 1.6 Å: in charge −1, Ga94. The energies and levels of such a charge include that rearrangement.", "In charge 0 the atoms ended in different forms in HSE06 and r²SCAN, so part of their difference is one of structure.", "At a level outside the gap of In₀.₅Ga₀.₅As, one of the two charges would in time give its carrier to those bands. It stays at the defect here, since this thin cell's gap is wider or its own atoms hold it."], "conventions": "Edges, levels and orbitals count from each functional's own valence edge of In₀.₅Ga₀.₅As, where that layer comes nearest to the defect. A formation energy has the Fermi level there, and exchanges atoms with O₂ molecules and grey As. A solid element has its r²SCAN structure, with rVV10 for As, a dense k-mesh, and no spin unless it's Cr, Mn, Fe, Co or Ni. Atoms keep their numbers in the clean stack. The near atoms' places count from the defect's centre, with z across the layers. Each is at its periodic image nearest that, so a bond may cross the cell's edge. An IAO charge is an atom's charge in our DFT code's intrinsic atomic orbitals. A distortion includes any shift of whole layers against each other, which so small a cell can exaggerate.", "the_site_in_the_clean_stack_in_HSE06": {"atoms": [{"atom": "As85", "bonds_angstrom": ["Ga 2.475", "Ga 2.491", "In 2.656", "In 2.690"], "bond_angles_degrees": [103.0, 104.0, 106.6, 110.0, 112.8, 119.0], "iao_charge": -0.17}]}, "band_edges_eV": {"HSE06": {"In₀.₅Ga₀.₅As": {"valence": 0.0, "conduction": 0.52}, "amorphous Al₂O₃": {"valence": -4.06, "conduction": 1.37}}, "HISS": {"In₀.₅Ga₀.₅As": {"valence": 0.0, "conduction": 0.84}, "amorphous Al₂O₃": {"valence": -4.66, "conduction": 1.84}}, "TASK": {"In₀.₅Ga₀.₅As": {"valence": 0.0, "conduction": 0.83}, "amorphous Al₂O₃": {"valence": -3.77, "conduction": 2.35}}, "r²SCAN": {"In₀.₅Ga₀.₅As": {"valence": 0.0, "conduction": 0.19}, "amorphous Al₂O₃": {"valence": -3.41, "conduction": 0.96}}, "G₀W₀ from HSE06, in the bulk crystal, on HSE06's scale, with no like correction to the defect's levels": {"known_error": "G₀W₀'s edges aren't shown to be better than the hybrids'. It has no vertex terms or vibrations, its gap of Si is 1.41 eV, or 26% over the 1.12 measured at room temperature, and a start from r²SCAN made seven crystals' gaps 6 to 15% narrower.", "In₀.₅Ga₀.₅As": {"valence": -0.53, "conduction": 0.14}}}, "lowest held charges as the Fermi level rises through the gap of In₀.₅Ga₀.₅As": {"HSE06": ["+1", "−1"], "HISS": ["+1", "−1"], "TASK": ["+1", "−1"], "r²SCAN": ["+1"]}, "charge_transition_levels": [{"charges": "+1/0", "eV": {"HSE06": 0.68, "HISS": 0.79, "TASK": 0.65, "r²SCAN": 0.42}, "against In₀.₅Ga₀.₅As": {"over the conduction edge": ["HSE06", "r²SCAN"], "in the gap": ["HISS", "TASK"]}, "in_HSE06": {"both_charges_can_be_the_lowest": false, "mass_weighted_distortion_angstrom_root_u": 6.5, "that without the shift of the whole In₀.₅Ga₀.₅As against the rest": 5.7, "note": "The two charges differ in their bonds, so the distortion and any relaxation energy include that rebonding, which may have a barrier.", "from the edges of In₀.₅Ga₀.₅As, eV": {"over_valence": 0.68, "under_conduction": -0.16}, "from the edges of amorphous Al₂O₃, eV": {"over_valence": 4.74, "under_conduction": 0.69}, "at the fixed atoms of charge 0": {"vertical_level_eV": 0.16, "relaxation_energy_eV": 0.52}, "eV in a cell of twice the area": 0.71}}, {"charges": "+1/−1", "eV": {"HSE06": 0.45, "HISS": 0.6, "TASK": 0.45, "r²SCAN": 0.24}, "against In₀.₅Ga₀.₅As": {"in the gap": ["HSE06", "HISS", "TASK"], "over the conduction edge": ["r²SCAN"]}, "in_HSE06": {"both_charges_can_be_the_lowest": true, "mass_weighted_distortion_angstrom_root_u": 16.6, "note": "The two charges differ in their bonds, so the distortion and any relaxation energy include that rebonding, which may have a barrier.", "from the edges of In₀.₅Ga₀.₅As, eV": {"over_valence": 0.45, "under_conduction": 0.07}, "from the edges of amorphous Al₂O₃, eV": {"over_valence": 4.52, "under_conduction": 0.92}, "eV in a cell of twice the area": 0.49}}, {"charges": "0/−1", "eV": {"HSE06": 0.22, "HISS": 0.4, "TASK": 0.26, "r²SCAN": 0.05}, "against In₀.₅Ga₀.₅As": {"in the gap": ["HSE06", "HISS", "TASK", "r²SCAN"]}, "in_HSE06": {"both_charges_can_be_the_lowest": false, "mass_weighted_distortion_angstrom_root_u": 16.1, "note": "The two charges differ in their bonds, so the distortion and any relaxation energy include that rebonding, which may have a barrier.", "from the edges of In₀.₅Ga₀.₅As, eV": {"over_valence": 0.22, "under_conduction": 0.3}, "from the edges of amorphous Al₂O₃, eV": {"over_valence": 4.29, "under_conduction": 1.15}, "eV in a cell of twice the area": 0.27}}], "U = E(q+1) + E(q−1) − 2E(q), in eV, by q": {"0": {"HSE06": -0.46, "HISS": -0.39, "TASK": -0.39, "r²SCAN": -0.37}}, "charge_states": [{"charge": "+1", "formation_energy_eV": {"HSE06": -0.68, "HISS": -0.64, "r²SCAN": -0.67}, "in_HSE06": {"net_spin_moment_mu_B": 0, "atoms": [{"atom": "O248", "bonds_angstrom": {"Ga94": 1.9, "Ga80": 1.988, "In77": 2.369}, "bond_angles_degrees": [112.9, 113.4, 123.6], "iao_charge": -0.75}, {"atom": "Ga94", "bonds_angstrom": {"O248": 1.9, "As101": 2.485, "As86": 2.49}, "bond_angles_degrees": [101.9, 113.8, 123.5], "iao_charge": 0.49, "iao_charge_in_the_clean_stack": 0.15}, {"atom": "As102", "bonds_angstrom": {"Al162": 2.467, "Al114": 2.49, "In91": 2.62}, "bond_angles_degrees": [93.5, 98.2, 120.9], "iao_charge": -0.39, "iao_charge_in_the_clean_stack": -0.33}, {"atom": "Al184", "bonds_angstrom": {"O215": 1.725, "O187": 1.746, "O172": 1.785, "O221": 1.844}, "bond_angles_degrees": [87.9, 90.0, 96.4, 108.5, 129.0, 132.5], "iao_charge": 1.37, "iao_charge_in_the_clean_stack": 1.35}, {"atom": "O214", "bonds_angstrom": {"Al179": 1.8, "Al135": 1.844, "Al113": 1.914}, "bond_angles_degrees": [102.6, 114.9, 122.5], "iao_charge": -0.88, "iao_charge_in_the_clean_stack": -0.86}], "new_bonds_angstrom": {"In77–O248": 2.37, "Ga80–O248": 1.99, "Ga94–O248": 1.9}, "broken_bonds_angstrom": {"Ga94–As102": 3.11, "Al184–O214": 2.54}, "largest_move_of_a_host_atom_angstrom": {"within 5 Å": 0.58, "beyond": 0.19}, "included_correction_for_periodic_images_eV": 0.05, "near_atoms_angstrom": {"O248": [0.19, -0.05, 0.23], "Ga80": [1.14, 1.29, -0.9], "In77": [-1.52, -1.21, -0.92], "Ga94": [1.06, -1.12, 1.54], "As70": [2.64, 0.06, -2.42], "As69": [-0.05, -2.72, -2.46], "As71": [-0.13, 2.97, -2.32], "As88": [2.44, 2.91, 0.44], "In95": [-2.39, 1.9, 2.38], "As86": [2.68, -2.76, 0.59], "As66": [-3.27, 0.17, -2.34], "As101": [-0.16, -2.51, 3.2], "As82": [-3.24, -2.78, 0.34], "As98": [-2.89, -0.49, 3.22], "Ga62": [1.3, -1.31, -3.97], "Ga78": [1.33, -4.17, -1.01], "In73": [4.28, -1.32, -0.91], "As102": [2.51, 0.45, 3.8], "In91": [4.06, 1.71, 2.11], "Al114": [1.22, 1.69, 5.53], "Al135": [-4.41, -0.09, 4.98], "Al162": [4.24, -0.27, 5.4], "Al179": [-2.97, -2.12, 6.36], "O214": [-4.66, -1.58, 6.04], "Al113": [-5.87, -2.99, 5.57], "O172": [-3.07, -1.37, 8.05], "Al184": [-4.71, -0.77, 8.45], "O215": [-5.43, 0.74, 8.06], "O187": [5.67, -1.59, 8.89], "O221": [-4.19, -0.74, 10.22]}}, "change of HSE06's formation energy in a cell of twice the area, eV": -0.01, "higher_forms_without_the_electronic_search": {"HSE06": [{"eV_higher": 0.09, "net_spin_moment_mu_B": 0, "new_bonds_angstrom": {"In77–O248": 2.19, "Ga80–O248": 1.92, "In95–O248": 2.28}, "broken_bonds_angstrom": {"Al184–O214": 2.69}}], "r²SCAN": [{"eV_higher": 0.05, "net_spin_moment_mu_B": 0, "new_bonds_angstrom": {"In77–O248": 2.2, "Ga80–O248": 1.93, "In95–O248": 2.28}, "broken_bonds_angstrom": {"Al184–O214": 2.69}}, {"eV_higher": 0.11, "net_spin_moment_mu_B": 0, "new_bonds_angstrom": {"In77–O248": 2.24, "Ga94–O248": 1.9, "In95–O248": 2.32}}]}}, {"charge": "0", "formation_energy_eV": {"HSE06": -0.01, "HISS": 0.15, "r²SCAN": -0.25}, "in_HSE06": {"net_spin_moment_mu_B": 1, "atoms": [{"atom": "O248", "bonds_angstrom": {"Ga80": 1.945, "Ga94": 1.995, "In77": 2.207}, "bond_angles_degrees": [112.6, 116.9, 121.0], "iao_charge": -0.76}, {"atom": "Ga94", "bonds_angstrom": {"O248": 1.995, "As86": 2.606, "As101": 2.619}, "bond_angles_degrees": [93.1, 113.2, 119.7], "iao_charge": 0.31, "iao_charge_in_the_clean_stack": 0.15}, {"atom": "As102", "bonds_angstrom": {"Al162": 2.413, "Al114": 2.426, "In91": 2.611}, "bond_angles_degrees": [95.1, 100.4, 122.3], "iao_charge": -0.4, "iao_charge_in_the_clean_stack": -0.33}, {"atom": "Al155", "bonds_angstrom": {"O226": 1.737, "O243": 1.76, "O174": 1.766, "O139": 1.836}, "bond_angles_degrees": [90.9, 105.8, 108.1, 115.4, 115.4, 120.1], "iao_charge": 1.36, "iao_charge_in_the_clean_stack": 1.34}, {"atom": "O164", "bonds_angstrom": {"Al235": 1.688, "Al192": 1.697}, "bond_angles_degrees": [122.1], "iao_charge": -0.95, "iao_charge_in_the_clean_stack": -0.92}, {"atom": "Al184", "bonds_angstrom": {"O215": 1.72, "O187": 1.736, "O172": 1.772, "O221": 1.825}, "bond_angles_degrees": [89.6, 89.9, 96.4, 109.9, 129.6, 130.7], "iao_charge": 1.38, "iao_charge_in_the_clean_stack": 1.35}, {"atom": "O214", "bonds_angstrom": {"Al179": 1.791, "Al135": 1.838, "Al113": 1.915}, "bond_angles_degrees": [102.7, 116.1, 123.8], "iao_charge": -0.89, "iao_charge_in_the_clean_stack": -0.86}], "new_bonds_angstrom": {"In77–O248": 2.21, "Ga80–O248": 1.95, "Ga94–O248": 2.0}, "broken_bonds_angstrom": {"Ga94–As102": 3.24, "Al155–O164": 2.72, "Al184–O214": 2.65}, "largest_move_of_a_host_atom_angstrom": {"within 5 Å": 0.66, "beyond": 0.44}, "hirshfeld_spins": {"Ga94": 0.32, "As86": 0.1, "As101": 0.08, "As102": 0.07}, "hyperfine_couplings_MHz": [{"atom": "Ga94", "isotope": "Ga-69", "isotropic": 3397.6, "principal_values": [3355.0, 3361.7, 3476.1]}, {"atom": "As102", "isotope": "As-75", "isotropic": 356.1, "principal_values": [344.4, 346.7, 377.2]}, {"atom": "As86", "isotope": "As-75", "isotropic": 271.3, "principal_values": [237.6, 241.7, 334.6]}, {"atom": "As101", "isotope": "As-75", "isotropic": 151.4, "principal_values": [126.0, 127.8, 200.4]}], "localised_orbitals": [{"eV": 0.23, "spin": "up", "filling": 1.0, "share_on_the_near_atoms": 0.61, "largest_shares": {"Ga94": 0.28, "As86": 0.1, "As102": 0.08, "O248": 0.07}}], "included_correction_for_periodic_images_eV": 0.0, "near_atoms_angstrom": {"O248": [0.0, 0.0, 0.0], "Ga80": [1.04, 1.3, -1.01], "Ga94": [1.06, -0.89, 1.44], "In77": [-1.56, -1.21, -0.98], "As70": [2.6, 0.03, -2.45], "As69": [-0.09, -2.76, -2.49], "As88": [2.39, 2.85, 0.41], "In95": [-2.36, 1.87, 2.35], "As71": [-0.18, 2.99, -2.39], "As86": [2.59, -2.8, 0.55], "As101": [-0.14, -2.46, 3.16], "As66": [-3.34, 0.13, -2.39], "As82": [-3.24, -2.81, 0.32], "As98": [-2.9, -0.5, 3.2], "Ga62": [1.27, -1.35, -3.98], "In73": [4.22, -1.38, -0.91], "Ga78": [1.31, -4.21, -1.05], "As102": [2.57, 0.5, 3.95], "In91": [4.0, 1.67, 2.11], "Al114": [1.31, 1.75, 5.6], "Al135": [-4.37, -0.07, 4.98], "Al162": [4.3, -0.2, 5.48], "Al179": [-2.96, -2.11, 6.36], "O214": [-4.63, -1.58, 6.0], "Al113": [-5.87, -2.97, 5.54], "O172": [-3.05, -1.36, 8.06], "O139": [3.06, -3.07, 7.77], "O243": [1.73, -5.78, 7.43], "Al184": [-4.64, -0.71, 8.5], "O215": [-5.36, 0.8, 8.11], "Al155": [2.37, -4.58, 8.55], "O226": [1.07, -4.04, 9.57], "O187": [5.73, -1.52, 8.92], "Al192": [1.36, 3.58, 10.29], "O221": [-4.15, -0.73, 10.26], "O174": [3.95, -4.97, 9.25], "O164": [1.61, 5.26, 10.33], "Al235": [0.34, -5.39, 10.52]}}, "change of HSE06's formation energy in a cell of twice the area, eV": 0.02, "higher_forms_without_the_electronic_search": {"HSE06": [{"eV_higher": 0.06, "net_spin_moment_mu_B": 1, "new_bonds_angstrom": {"In77–O248": 2.19, "Ga80–O248": 1.92, "In95–O248": 2.29}, "broken_bonds_angstrom": {"Al155–O164": 2.65, "Al184–O214": 2.7}}, {"eV_higher": 0.27, "net_spin_moment_mu_B": 1, "new_bonds_angstrom": {"In77–O248": 2.22, "Ga80–O248": 1.93, "Ga94–In95": 2.65, "Ga94–O248": 1.92}, "broken_bonds_angstrom": {"As86–Ga94": 4.47, "Ga94–As102": 3.25}}], "r²SCAN": [{"eV_higher": 0.21, "net_spin_moment_mu_B": 1, "new_bonds_angstrom": {"In77–O248": 2.18, "Ga94–O248": 1.95, "In95–O248": 2.24}, "broken_bonds_angstrom": {"Ga94–As102": 3.01}}, {"eV_higher": 0.25, "net_spin_moment_mu_B": 1, "new_bonds_angstrom": {"In77–O248": 2.19, "Ga80–O248": 1.92, "In95–O248": 2.27}, "broken_bonds_angstrom": {"Al155–O164": 2.82, "Al184–O214": 2.76}}]}}, {"charge": "−1", "formation_energy_eV": {"HSE06": 0.22, "HISS": 0.55, "r²SCAN": -0.2}, "in_HSE06": {"net_spin_moment_mu_B": 0, "atoms": [{"atom": "O248", "bonds_angstrom": {"Ga94": 1.927, "Ga80": 1.931, "In77": 2.213}, "bond_angles_degrees": [113.6, 120.8, 124.9], "iao_charge": -0.76}, {"atom": "As86", "bonds_angstrom": {"Ga78": 2.44, "In73": 2.575, "In89": 2.64}, "bond_angles_degrees": [100.7, 101.6, 107.4], "iao_charge": -0.3, "iao_charge_in_the_clean_stack": -0.17}, {"atom": "Ga94", "bonds_angstrom": {"O248": 1.927, "As101": 2.597, "In95": 2.663}, "bond_angles_degrees": [102.1, 113.6, 121.0], "iao_charge": 0.38, "iao_charge_in_the_clean_stack": 0.15}, {"atom": "As102", "bonds_angstrom": {"Al162": 2.424, "Al114": 2.438, "In91": 2.634}, "bond_angles_degrees": [94.4, 98.0, 124.1], "iao_charge": -0.42, "iao_charge_in_the_clean_stack": -0.33}], "new_bonds_angstrom": {"In77–O248": 2.21, "Ga80–O248": 1.93, "Ga94–In95": 2.66, "Ga94–O248": 1.93}, "broken_bonds_angstrom": {"As86–Ga94": 3.96, "Ga94–As102": 3.22}, "largest_move_of_a_host_atom_angstrom": {"within 5 Å": 1.6, "beyond": 0.24}, "included_correction_for_periodic_images_eV": -0.02, "near_atoms_angstrom": {"O248": [0.07, 0.0, -0.09], "Ga94": [0.05, -0.05, 1.83], "Ga80": [1.15, 1.28, -1.04], "In77": [-1.47, -1.29, -1.02], "In95": [-1.89, 1.68, 2.43], "As70": [2.72, -0.04, -2.41], "As69": [0.05, -2.84, -2.45], "As88": [2.44, 2.84, 0.43], "As71": [-0.1, 2.98, -2.39], "As101": [-0.13, -2.3, 3.11], "As86": [2.63, -2.82, 0.68], "As66": [-3.25, 0.1, -2.38], "As82": [-3.17, -2.81, 0.36], "Ga62": [1.34, -1.38, -3.95], "In73": [4.26, -1.5, -0.8], "As98": [-2.98, -0.62, 3.43], "Ga78": [1.51, -4.24, -0.97], "As102": [2.47, 0.51, 3.88], "In91": [4.06, 1.64, 2.11], "Al114": [1.22, 1.75, 5.57], "In89": [4.31, -4.36, 2.02], "Al162": [4.18, -0.23, 5.44]}}, "change of HSE06's formation energy in a cell of twice the area, eV": 0.07, "higher_forms_without_the_electronic_search": {"r²SCAN": [{"eV_higher": 0.24, "net_spin_moment_mu_B": 0, "new_bonds_angstrom": {"In77–Ga94": 2.66, "Ga80–O248": 1.94, "Ga94–O248": 1.96, "In95–O248": 2.26}, "broken_bonds_angstrom": {"Ga94–As102": 4.13, "Al155–O164": 2.81, "Al184–O214": 2.62}}, {"eV_higher": 0.29, "net_spin_moment_mu_B": 0, "new_bonds_angstrom": {"In77–O248": 2.18, "Ga80–O248": 1.92, "In95–O248": 2.28}, "broken_bonds_angstrom": {"Al155–O164": 2.85, "Al184–O214": 2.69}}, {"eV_higher": 0.47, "net_spin_moment_mu_B": 0, "new_bonds_angstrom": {"In77–O248": 2.14, "Ga80–O248": 1.91, "Ga94–O248": 2.13, "Al189–O198": 2.26}, "broken_bonds_angstrom": {"As86–Ga94": 2.89, "Ga94–As102": 3.17, "Al155–O164": 2.84, "Al184–O214": 2.64}}, {"eV_higher": 0.61, "net_spin_moment_mu_B": 0, "new_bonds_angstrom": {"In77–O248": 2.15, "Ga80–Ga94": 2.78, "Ga94–O248": 1.93, "In95–O248": 2.18}, "broken_bonds_angstrom": {"As86–Ga94": 2.93, "Ga94–As102": 3.4}}]}}], "to_add_to_HSE06's_formation_energies_eV": {"with O from amorphous Al₂O₃ that is in equilibrium with the element Al": 5.0}, "agreement_of_the_functionals": {"formation_energies_of_one_sign": "1 of 3"}, "run_times": ["r²SCAN relaxation in our DFT code, 22 runs (247 atoms): 123 to 935 s each on 16 vCPUs (AMD EPYC, Intel Xeon).", "search of the defect's forms with the learned potential PET-MAD, 2 runs (247 atoms): 173 to 306 s each on 16 vCPUs (AMD EPYC).", "r²SCAN single point with a search for lower states in our DFT code, 4 runs (247 atoms): 108 to 151 s each on 32 vCPUs (AMD EPYC).", "r²SCAN rough single points on the proposed forms in our DFT code, 4 runs (247 atoms): 122 to 218 s each on 16 vCPUs (AMD EPYC).", "relaxations with a learned potential, and not DFT, 6 runs (247 atoms): 5 to 8 s each on one shared H100.", "HSE06 relaxation in our DFT code (247 atoms): 280 s on 32 vCPUs (AMD EPYC).", "HSE06 single point with a search for lower states in our DFT code, 2 runs (247 atoms): 54 to 55 s each on one H200.", "HSE06 relaxation in our DFT code, 6 runs (247 to 494 atoms): 22 to 60 s each on one H200.", "HSE06 relaxation in our DFT code (247 atoms): 35 s on one H100.", "HSE06 single point with a search for lower states in our DFT code, 2 runs (247 atoms): 54 to 58 s each on one H100.", "HISS single point with a search for lower states in our DFT code, 3 runs (247 atoms): 65 to 81 s each on one H200.", "HISS single point with a search for lower states in our DFT code (247 atoms): 70 s on one H100.", "TASK single point with a search for lower states in our DFT code, 4 runs (247 atoms): 102 to 218 s each on 32 vCPUs (AMD EPYC).", "HSE06 single point with a search for lower states in our DFT code (247 atoms): 927 s on 60 vCPUs (AMD EPYC).", "HSE06 relaxation in our DFT code, 3 runs (494 atoms): 955 to 3,547 s each on 60 vCPUs (AMD EPYC)."]}